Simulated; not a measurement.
{"formula": "CsF4", "space_group": "P2_1/c", "property": "refractive index and optical absorption", "method": {"name": "r²SCAN by independent particles, moved to HSE06's gap, without excitons, local fields, phonons or spin–orbit coupling", "program": "dft", "known_error": "In our tests on 54 crystals with direct gaps over 1.2 eV, it missed the refractive index measured below the gap by 3% on average, while Abbe numbers were about a quarter too high, and absorption near the edge was often only half the measured."}, "notes": ["The onsets rest on HSE06's gap, which is too narrow in such halides, and leave out excitons, which lower a real edge and so take back part of that error. In our tests on five, that gap lay from 1.5 eV under the measured edge of absorption to 0.3 above it.", "Coordinates of k are in the reciprocal axes of the conventional cell.", "The remaining notes are on the crystal's structure and ground state.", "DFT overbinds the F₃⁻ ion. In our test of the free ion, F⁻ and F₂ bind by 1.03 eV in CCSD(T), but by 1.76 in r²SCAN and 1.24 in HSE06. So a crystal that holds it can seem more stable than it is, by about that difference for each ion. In our tests on three salts of Br₃⁻ and I₃⁻, which are measured from the solid halogens, r²SCAN and HSE06 differed by under 0.1 eV, against 0.6 to 0.7 for those of F₃⁻.", "The gap of a halide in r²SCAN is typically 25 to 35% too narrow, by our tests."], "caution": "The crystal's structure or ground state is in some doubt; see the notes after the results.", "structure": {"cell": {"a": 8.194, "b": 5.886, "c": 9.098, "beta": 111.79}, "sites": [["Cs", "4e", 0.2565, 0.1497, 0.2821], ["F", "4e", 0.04, 0.6087, -0.009], ["F", "4e", 0.1359, 0.5552, 0.4389], ["F", "4e", 0.32, 0.6553, 0.4092], ["F", "4e", 0.502, 0.2471, 0.6231]], "relaxed_in": "r²SCAN", "starting_structure": "a calculated one from the Open Quantum Materials Database"}, "values": {"refractive_index_at_long_wavelengths": 1.7, "electronic_permittivity": 2.91, "refractive_index_at_589_nm": 1.78, "refractive_index_at_589_nm_by_polarisation": {"at 32° from c": 1.37, "along b": 1.7, "at 10° from a": 2.19}, "birefringence_at_long_wavelengths": 0.691, "birefringence_at_589_nm": 0.824, "abbe_number": 12, "onset_of_direct_absorption_at_1_per_μm_eV": 4.13, "onset_above_band_gap_eV": 0.01, "onset_of_direct_absorption_at_10_per_μm_eV": 4.18, "direct_absorption_at_589_nm_per_μm": 0, "efficiency_of_an_ideal_solar_cell_0.5_μm_thick_by_direct_absorption_percent": 0.0}, "ground_state": {"method": "r²SCAN", "program": "dft", "energy_above_hull_meV_per_atom": 18, "magnetic_order": "none"}, "notes_on_the_results": {"notes": ["Every transition is moved up by 1.43 eV, which makes the least direct gap 4.13 eV, as in HSE06. That is also its band gap, to within 0.02 eV.", "The transition across r²SCAN's least direct gap, at a point near k = (0.5, 0.38, −0.02), is forbidden or nearly so: its Kane energy 2|p|²/m is under 0.01 eV. The first transition at that point whose mean Kane energy is 1 eV or more lies 0.40 eV higher. But absorption is strong just above that gap, so the transition across the least direct gap doesn't describe the edge.", "The polarisations' onsets lie close together: their spread, from where one reaches 1 per μm to where all do, is 0.05 eV.", "Up to 11 eV, the mean ε₂, smoothed by 0.1 eV, has 5 peaks, of which the lowest in energy and the most prominent are 13 at 4.8 eV, 8.6 at 5.2 eV, 0.20 at 8.4 eV and 2.1 at 10.9 eV.", "The remaining notes are on the crystal's structure and ground state.", "The crystal's relaxation moved far from the starting structure."]}, "run_times": {"this_property": ["HSE06 single point with band energies (20 atoms, 24 k-points, bands at 7 k-points): 19 s on 16 vCPUs (AMD EPYC).", "r²SCAN single point with independent-particle optics (20 atoms, 48 k-points, 152 bands, k·p interpolation between the k-points): 90 s on 4 vCPUs (Intel Xeon).", "r²SCAN single point with independent-particle optics (20 atoms, 48 k-points, 1 k-point for the optics, 37 empty bands): 33 s on 4 vCPUs (Intel Xeon).", "Together these used 13 vCPU-minutes."]}}